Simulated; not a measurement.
{"formula": "Ca3MgZn", "space_group": "Pm-3m", "property": "electric field gradients and quadrupole couplings", "method": {"name": "r²SCAN", "program": "dft", "known_error": "These runs use the DFT code's usual PAW data, as the ground state did."}, "notes": ["The gradients are for atoms at rest. Vzz is the tensor's principal value of largest size. A coupling is the size of eQVzz/h, for the isotope's tabulated quadrupole moment Q (Stone, IAEA, INDC(NDS)-0833, 2021). A site's number counts its element's sites in the structure's order.", "The gradients are those of the magnetic state, whose order, uneven filling of the orbitals or slight distortion can give a site a gradient or an asymmetry that the structure's symmetry forbids. Where it makes a site's atoms differ, the largest is given. An NQR line leaves out the hyperfine field of that order, which would split it.", "The remaining notes are on the crystal's structure and ground state.", "r²SCAN can give a metal moments that are too large, or that the real one lacks, and can choose the wrong order."], "caution": "Some of these results are doubtful; see the notes after them.", "values": {"sites": {"Ca1": {"Vzz_1e21_V_per_m2": 0.0}, "Ca2": {"Vzz_1e21_V_per_m2": 1.32, "asymmetry": 0.0, "isotope": "43Ca", "quadrupole_coupling_size_MHz": 1.3, "highest_NQR_line_MHz": 0.28}, "Mg": {"Vzz_1e21_V_per_m2": -1.07, "asymmetry": 0.0, "isotope": "25Mg", "quadrupole_coupling_size_MHz": 5.16, "highest_NQR_line_MHz": 1.55}, "Zn": {"Vzz_1e21_V_per_m2": -2.22, "asymmetry": 0.0, "Vzz_axis": "along ⟨100⟩", "isotope": "67Zn", "quadrupole_coupling_size_MHz": 6.54, "highest_NQR_line_MHz": 1.96}}}, "structure": {"cell": {"a": 7.72}, "sites": [["Ca", "1a", 0, 0, 0], ["Ca", "8g", 0.2687, 0.2687, 0.2687], ["Mg", "3d", 0.5, 0, 0], ["Zn", "3c", 0, 0.5, 0.5]], "relaxed_in": "r²SCAN", "starting_structure": "a calculated one from the Alexandria database"}, "ground_state": {"method": "r²SCAN", "program": "dft", "energy_above_hull_meV_per_atom": 78, "magnetic_order": "ferromagnetic", "kind_of_order_is_decided_in_this_method": false}, "notes_on_the_results": {"notes": ["Among the atoms of Zn, Vzz lies along 3 different directions.", "At Ca2 and Mg, a coarser mesh of k-points may change the gradient by up to a quarter, or by 0.04 × 10²¹ V/m² where it is small."]}, "run_times": {"this_property": ["r²SCAN single point with electric field gradients (15 atoms, 500 k-points, spin-polarised): 4.7 min on 4 vCPUs (Intel Xeon).", "r²SCAN single point with electric field gradients on a coarser k-mesh as a check (15 atoms, 256 k-points, spin-polarised): 2.7 min on 4 vCPUs (Intel Xeon).", "Together these used 30 vCPU-minutes."]}}